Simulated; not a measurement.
{"formula": "Ba3Au2", "space_group": "R-3c", "property": "electric field gradients and quadrupole couplings", "method": {"name": "r²SCAN", "program": "dft", "known_error": "These runs use's own PAW data, which differ from the ground state's."}, "notes": ["The gradients are for atoms at rest. Vzz is the tensor's principal value of largest size. A coupling is the size of eQVzz/h, for the isotope's tabulated quadrupole moment Q (Stone, IAEA, INDC(NDS)-0833, 2021).", "Spin–orbit coupling is left out, which can move the gradients at and beside Au. In our tests it moved some heavy elements' by next to nothing, and Bi's in Bi₂Se₃ by over half."], "caution": "Some of these results are doubtful; see the notes after them.", "structure": {"cell": {"a": 8.177, "c": 22.913}, "sites": [["Ba", "18e", 0.3217, 0, 0.25], ["Au", "12c", 0, 0, 0.1618]], "relaxed_in": "r²SCAN", "starting_structure": "a calculated one from the Alexandria database"}, "values": {"sites": {"Ba": {"Vzz_1e21_V_per_m2": 5.66, "asymmetry": 0.49, "isotope": "137Ba", "quadrupole_coupling_size_MHz": 32.3, "highest_NQR_line_MHz": 16.8}, "Au": {"Vzz_1e21_V_per_m2": 1.11, "asymmetry": 0.0, "Vzz_axis": "along c", "isotope": "197Au", "quadrupole_coupling_size_MHz": 14.6, "highest_NQR_line_MHz": 7.32}}}, "ground_state": {"method": "r²SCAN", "program": "dft", "energy_above_hull_meV_per_atom": 8, "magnetic_order": "none"}, "notes_on_the_results": {"notes": ["At Au, a coarser mesh of k-points changes the gradient by 11%.", "By Löwdin's projections in the DFT code, Au's d orbitals hold 9.71 electrons, and dxy + dx²−y² − (dxz + dyz)/2 − dz² is 0.00, with z along the axis of Vzz. These counts move charge from anions to cations, so they compare only between sites with like neighbours, and to about 0.03 electron. A positive imbalance makes Vzz more positive, but uneven p orbitals, which aren't counted, often outweigh it.", "The gradient at Au is less sure than the known error says. Those of linear gold(I) were 11 to 38% too small, and those of square-planar gold(III) up to 1.9 mm/s off, most of all where the measured one is near zero.", "At Ba, a coarser mesh of k-points may change the gradient by up to a quarter, or by 0.04 × 10²¹ V/m² where it is small.", "The remaining notes are on the crystal's structure and ground state.", "The crystal lies 8 meV per atom above another structure of this formula, one from the Materials Project in space group R-3."]}, "run_times": {"this_property": ["r²SCAN single point with electric field gradients (10 atoms, 1,024 k-points): 4.5 min on 4 vCPUs (Intel Xeon).", "r²SCAN single point with electric field gradients on a coarser k-mesh as a check (10 atoms, 448 k-points): 1.8 min on 4 vCPUs (Intel Xeon).", "r²SCAN single point (10 atoms, 6×6×6 k-mesh): 32 s on 4 vCPUs (AMD EPYC).", "Together these used 27 vCPU-minutes."]}}